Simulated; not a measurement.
{"material": "monolayer BiOI on 1T-TaSe₂", "family": "contacts to monolayer semiconductors", "design": {"channel": "BiOI", "contact": "1T-TaSe2", "face": null}, "system": "monolayer BiOI on 1T-TaSe₂", "channel": "BiOI", "contact": "1T-TaSe₂", "contact_structure": "1T", "contact_face": "(0001)", "method": "One unstrained sheet on a slab of the contact, relaxed in r²SCAN+rVV10 by our DFT code, with 0.1 eV of Gaussian smearing, from a structure that the learned potential PET-MAD had chosen and relaxed. The Fermi level and the electrostatic potential are from r²SCAN+rVV10 single points in our DFT code. The work of separation is from r²SCAN+rVV10 single points on the whole and its two parts, in our DFT code. The free sheet's HSE06 band edges, from our DFT code, with spin–orbit shifts from HSE06 runs with and without the coupling in our DFT code, are placed by the electrostatic potential at the sheet's innermost atoms. The values are the cells' weighted mean. The contact's top face has distorted and its underside hasn't, so the change in the vacuum level is counted from that top face, with the sheet removed and the contact's atoms left in place. That face's work function is from a single point on each bare slab, in r²SCAN+rVV10 in our DFT code, and wasn't checked against experiment. The check against measurements used spin–orbit shifts from r²SCAN+rVV10 in VASP, and wasn't repeated with the shifts that are used here.", "check_against_measurements": {"summary": "Against published spectra of 18 monolayers on clean conductors (such as those of Bruix et al.), hole barriers were 0.20 eV off (root mean square, and 0.64 at worst), and the change from one channel to another 0.13 eV off, while three monolayer transistors' electron barriers (Xing et al. and Liu et al.) were 0.16 to 0.63 eV under the calculated ones. The change from one contact to another is much less sure: in those spectra it was 0.23 eV off, no better than predicting no change (0.20), and in devices, mostly of thicker flakes that were calculated as one sheet, it was 0.34 eV off against 0.42, a gain that rests on one laboratory's series, with only 5 of 14 large calculated changes measured at half their size or more. One more measured contact gave no result, as its relaxation didn't settle. A later comparison, with one spectrum each of MoSSe, WSSe, PtTe₂, phosphorene, arsenene and PbI₂ (such as that of Sakano et al.), was worse: their hole barriers were 0.38 eV off (0.73 for phosphorene), and a change of channel 0.41 eV, against 0.73 for predicting none. Beyond those, only the dichalcogenides of Mo and W, PtSe₂, InSe and GaSe were compared. The other properties, the metallic compounds and most of the other contacts weren't.", "properties": {"electron barrier": {"bar": "missed, with an error of 0.23 eV in a change of contact in spectra, against 0.20 for predicting no change, though it met the bar in devices and, over all the spectra, for a change of channel", "least_change_taken_as_resolved": "0.45 eV"}, "hole barrier": {"bar": "missed, with an error of 0.23 eV in a change of contact in spectra, against 0.20 for predicting no change, though it met the bar in devices and, over all the spectra, for a change of channel", "least_change_taken_as_resolved": "0.45 eV"}}, "failed": {"a barrier's change between two contacts, against spectra": "an error in a change of 0.23 eV, against a bar of 0.40 and 0.20 for predicting no change, though it beat that against devices"}}, "limits": "This is an ideal, clean and static contact to an undoped sheet, unlike a metal that is evaporated straight onto one. The free sheet's edges are moved rigidly, which leaves out the contact's screening of the gap and the mixing of their states. Barriers read from transistors can be far lower. Only pure Fe, Co and Ni have spin, and no charge density wave is looked for, though a contact's free top layer can relax into one. The sheet can shift one thin slab's work function by up to about 0.3 eV.", "definitions": "The electron barrier is the sheet's conduction edge less the Fermi level, and the hole barrier the Fermi level less its valence edge. The spacing is between the two facing planes of atoms. The work of separation parts the two without letting either relax.", "free_sheet": {"structure": "matlockite type", "lattice_A": [3.984, 3.984], "ionisation_energy_eV": 6.767, "electron_affinity_eV": 4.824}, "values": {"electron_barrier_eV": 0.1, "hole_barrier_eV": 1.843, "work_function_of_slab_underside_eV": 4.842, "work_function_of_bare_top_face_eV": 5.03, "vacuum_level_change_on_adding_sheet_eV": -0.076, "rigid_work_of_separation_J_per_m2": 0.234, "spacing_between_outer_planes_A": 3.555}, "cells": [{"contact_thickness": "2 layers", "contact_strains": [0.0223, -0.0163], "area_A2": 158.76, "weight": 1, "values": {"electron_barrier_eV": 0.1, "hole_barrier_eV": 1.843, "work_function_of_slab_underside_eV": 4.842, "work_function_of_bare_top_face_eV": 5.03, "vacuum_level_change_on_adding_sheet_eV": -0.076, "rigid_work_of_separation_J_per_m2": 0.234, "spacing_between_outer_planes_A": 3.555}, "largest_force_eV_per_A": 0.019, "structure_from_learned_potential": {"cell_A": [[3.984, 11.953, 0.0], [-11.953, 3.984, 0.0], [0.0, 0.0, 33.44]], "symbols": ["Bi", "I", "Bi", "O", "O", "I", "Bi", "I", "Bi", "O", "O", "I", "Bi", "I", "Bi", "O", "O", "I", "Bi", "I", "Bi", "O", "O", "I", "Bi", "I", "Bi", "O", "O", "I", "Bi", "I", "Bi", "O", "O", "I", "Bi", "I", "Bi", "O", "O", "I", "Bi", "I", "Bi", "O", "O", "I", "Bi", "I", "Bi", "O", "O", "I", "Bi", "I", "Bi", "O", "O", "I", "Se", "Se", "Se", "Se", "Se", "Se", "Se", "Se", "Se", "Se", "Se", "Se", "Se", "Se", "Se", "Ta", "Ta", "Ta", "Ta", "Ta", "Ta", "Ta", "Ta", "Ta", "Ta", "Ta", "Ta", "Ta", "Ta", "Ta", "Se", "Se", "Se", "Se", "Se", "Se", "Se", "Se", "Se", "Se", "Se", "Se", "Se", "Se", "Se", "Se", "Se", "Se", "Se", "Se", "Se", "Se", "Se", "Se", "Se", "Se", "Se", "Se", "Se", "Se", "Ta", "Ta", "Ta", "Ta", "Ta", "Ta", "Ta", "Ta", "Ta", "Ta", "Ta", "Ta", "Ta", "Ta", "Ta", "Se", "Se", "Se", "Se", "Se", "Se", "Se", "Se", "Se", "Se", "Se", "Se", "Se", "Se", "Se"], "positions_A": [[-4.767, 13.752, 24.572], [-2.778, 15.741, 26.438], [-2.777, 15.741, 22.128], [-4.766, 15.742, 23.345], [-2.776, 13.748, 23.341], [-4.758, 13.742, 20.252], [-4.766, 17.736, 24.574], [-2.778, 19.728, 26.439], [-2.779, 19.725, 22.131], [-4.766, 19.73, 23.347], [-2.776, 17.736, 23.342], [-4.769, 17.748, 20.259], [-4.767, 21.723, 24.574], [-2.777, 23.714, 26.438], [-2.78, 23.711, 22.128], [-4.765, 23.716, 23.343], [-2.776, 21.723, 23.341], [-4.775, 21.751, 20.246], [-0.781, 13.75, 24.572], [1.206, 15.742, 26.44], [1.205, 15.741, 22.13], [-0.786, 15.74, 23.344], [1.207, 13.75, 23.344], [-0.787, 13.745, 20.231], [-0.781, 17.735, 24.574], [1.206, 19.726, 26.439], [1.203, 19.729, 22.132], [-0.786, 19.726, 23.345], [1.206, 17.734, 23.346], [-0.785, 17.724, 20.246], [-0.783, 21.723, 24.574], [1.206, 23.71, 26.438], [1.206, 23.712, 22.128], [-0.784, 23.71, 23.342], [1.208, 21.718, 23.343], [-0.777, 21.703, 20.245], [3.202, 9.77, 24.572], [5.192, 11.76, 26.438], [5.19, 11.759, 22.129], [3.203, 11.76, 23.342], [5.194, 9.768, 23.341], [3.203, 9.796, 20.238], [3.201, 13.753, 24.574], [5.192, 15.745, 26.438], [5.192, 15.742, 22.133], [3.202, 15.742, 23.346], [5.194, 13.752, 23.345], [3.2, 13.761, 20.248], [3.201, 17.738, 24.574], [5.192, 19.73, 26.438], [5.192, 19.727, 22.13], [3.201, 19.728, 23.345], [5.195, 17.739, 23.346], [3.2, 17.728, 20.264], [3.202, 21.721, 24.572], [5.191, 23.712, 26.439], [5.19, 23.71, 22.125], [3.2, 23.71, 23.341], [5.194, 21.723, 23.343], [3.209, 21.713, 20.244], [0.75, 10.386, 16.696], [0.466, 6.948, 16.867], [0.248, 3.599, 16.879], [-0.036, 0.158, 16.687], [-2.083, 12.248, 16.672], [-2.38, 8.786, 16.876], [-2.614, 5.448, 16.887], [-2.861, 2.006, 16.774], [-5.104, 14.082, 16.562], [-5.391, 10.646, 16.632], [-5.501, 7.277, 16.76], [-5.73, 3.82, 16.697], [-8.325, 12.605, 16.603], [-8.532, 9.066, 16.589], [-8.741, 5.636, 16.552], [-1.32, 10.247, 15.092], [-1.51, 7.045, 15.098], [-1.697, 3.848, 15.125], [1.781, 12.136, 15.109], [-4.043, 12.08, 15.1], [-4.187, 8.878, 15.095], [-4.379, 5.634, 15.098], [-4.762, 1.952, 15.102], [-7.29, 14.445, 14.968], [-7.591, 10.807, 15.048], [-7.357, 7.263, 15.066], [-7.683, 3.65, 15.166], [1.36, 8.454, 15.088], [1.156, 5.225, 15.074], [-10.915, 6.029, 15.075], [-0.415, 8.656, 13.314], [-0.66, 5.305, 13.31], [-0.935, 1.858, 13.529], [2.697, 10.284, 13.47], [-3.24, 10.512, 13.321], [-3.47, 7.15, 13.322], [-3.75, 3.708, 13.503], [-0.137, 12.094, 13.444], [-6.206, 12.455, 13.569], [-6.417, 9.006, 13.513], [-6.624, 5.468, 13.52], [-2.944, 13.942, 13.489], [-9.488, 10.817, 13.398], [-9.599, 7.454, 13.512], [-9.875, 4.017, 13.564], [0.797, 10.36, 10.252], [0.531, 6.906, 10.252], [0.266, 3.453, 10.252], [0.0, 0.0, 10.252], [-2.125, 12.219, 10.252], [-2.391, 8.766, 10.252], [-2.656, 5.313, 10.252], [-2.922, 1.859, 10.252], [-5.047, 14.078, 10.252], [-5.313, 10.625, 10.252], [-5.578, 7.172, 10.252], [-5.844, 3.719, 10.252], [-8.235, 12.485, 10.252], [-8.5, 9.031, 10.252], [-8.766, 5.578, 10.252], [-1.24, 10.448, 8.626], [-1.505, 6.995, 8.626], [-1.771, 3.542, 8.626], [1.948, 12.042, 8.626], [-4.162, 12.308, 8.626], [-4.427, 8.854, 8.626], [-4.693, 5.401, 8.626], [-4.958, 1.948, 8.626], [-7.084, 14.167, 8.626], [-7.349, 10.714, 8.626], [-7.615, 7.261, 8.626], [-7.88, 3.807, 8.626], [1.682, 8.589, 8.626], [1.417, 5.136, 8.626], [-10.802, 5.667, 8.626], [-0.354, 8.677, 7.0], [-0.62, 5.224, 7.0], [-0.885, 1.771, 7.0], [2.833, 10.271, 7.0], [-3.276, 10.537, 7.0], [-3.542, 7.084, 7.0], [-3.807, 3.63, 7.0], [-0.088, 12.13, 7.0], [-6.198, 12.396, 7.0], [-6.464, 8.943, 7.0], [-6.729, 5.49, 7.0], [-3.01, 13.99, 7.0], [-9.386, 10.802, 7.0], [-9.651, 7.349, 7.0], [-9.917, 3.896, 7.0]]}, "structure_after_dft": {"cell_A": [[3.984, 11.953, 0.0], [-11.953, 3.984, 0.0], [0.0, 0.0, 33.44]], "symbols": ["Bi", "I", "Bi", "O", "O", "I", "Bi", "I", "Bi", "O", "O", "I", "Bi", "I", "Bi", "O", "O", "I", "Bi", "I", "Bi", "O", "O", "I", "Bi", "I", "Bi", "O", "O", "I", "Bi", "I", "Bi", "O", "O", "I", "Bi", "I", "Bi", "O", "O", "I", "Bi", "I", "Bi", "O", "O", "I", "Bi", "I", "Bi", "O", "O", "I", "Bi", "I", "Bi", "O", "O", "I", "Se", "Se", "Se", "Se", "Se", "Se", "Se", "Se", "Se", "Se", "Se", "Se", "Se", "Se", "Se", "Ta", "Ta", "Ta", "Ta", "Ta", "Ta", "Ta", "Ta", "Ta", "Ta", "Ta", "Ta", "Ta", "Ta", "Ta", "Se", "Se", "Se", "Se", "Se", "Se", "Se", "Se", "Se", "Se", "Se", "Se", "Se", "Se", "Se", "Se", "Se", "Se", "Se", "Se", "Se", "Se", "Se", "Se", "Se", "Se", "Se", "Se", "Se", "Se", "Ta", "Ta", "Ta", "Ta", "Ta", "Ta", "Ta", "Ta", "Ta", "Ta", "Ta", "Ta", "Ta", "Ta", "Ta", "Se", "Se", "Se", "Se", "Se", "Se", "Se", "Se", "Se", "Se", "Se", "Se", "Se", "Se", "Se"], "positions_A": [[-4.78, 13.757, 24.532], [-2.789, 15.749, 26.387], [-2.786, 15.748, 22.094], [-4.779, 15.749, 23.314], [-2.787, 13.753, 23.311], [-4.773, 13.747, 20.234], [-4.779, 17.741, 24.534], [-2.787, 19.735, 26.387], [-2.786, 19.732, 22.094], [-4.778, 19.737, 23.314], [-2.788, 17.743, 23.312], [-4.779, 17.749, 20.242], [-4.778, 21.727, 24.533], [-2.786, 23.72, 26.387], [-2.786, 23.719, 22.089], [-4.776, 23.722, 23.31], [-2.786, 21.729, 23.308], [-4.786, 21.75, 20.23], [-0.794, 13.754, 24.535], [1.197, 15.749, 26.389], [1.197, 15.749, 22.094], [-0.799, 15.746, 23.316], [1.197, 13.756, 23.316], [-0.8, 13.753, 20.232], [-0.794, 17.741, 24.535], [1.197, 19.733, 26.388], [1.197, 19.739, 22.092], [-0.797, 19.734, 23.313], [1.197, 17.74, 23.317], [-0.792, 17.726, 20.26], [-0.795, 21.728, 24.532], [1.196, 23.717, 26.388], [1.198, 23.721, 22.088], [-0.796, 23.716, 23.309], [1.197, 21.725, 23.312], [-0.786, 21.707, 20.228], [3.19, 9.773, 24.533], [5.183, 11.765, 26.387], [5.181, 11.766, 22.092], [3.193, 11.767, 23.312], [5.183, 9.773, 23.309], [3.184, 9.798, 20.236], [3.189, 13.758, 24.535], [5.184, 15.751, 26.388], [5.182, 15.749, 22.095], [3.193, 15.749, 23.315], [5.182, 13.758, 23.313], [3.186, 13.764, 20.241], [3.189, 17.744, 24.534], [5.184, 19.736, 26.387], [5.182, 19.733, 22.092], [3.191, 19.736, 23.314], [5.184, 17.745, 23.314], [3.188, 17.739, 20.257], [3.19, 21.727, 24.533], [5.183, 23.718, 26.389], [5.183, 23.716, 22.09], [3.187, 23.718, 23.311], [5.183, 21.73, 23.313], [3.195, 21.725, 20.234], [0.756, 10.448, 16.642], [0.414, 6.941, 16.768], [0.185, 3.586, 16.802], [-0.052, 0.175, 16.686], [-2.075, 12.282, 16.619], [-2.441, 8.771, 16.841], [-2.689, 5.427, 16.9], [-2.918, 2.053, 16.8], [-5.082, 14.15, 16.466], [-5.408, 10.66, 16.543], [-5.529, 7.266, 16.801], [-5.748, 3.852, 16.772], [-8.339, 12.653, 16.606], [-8.554, 9.1, 16.517], [-8.736, 5.669, 16.498], [-1.331, 10.209, 15.113], [-1.7, 6.951, 15.067], [-1.856, 3.85, 15.07], [1.767, 12.331, 15.07], [-4.022, 12.118, 15.1], [-4.301, 8.721, 15.025], [-4.482, 5.608, 15.046], [-4.765, 2.205, 15.029], [-7.23, 14.544, 14.92], [-7.657, 10.931, 14.985], [-7.308, 7.348, 15.04], [-7.573, 3.768, 15.102], [1.397, 8.474, 15.084], [1.143, 5.144, 15.022], [-10.891, 5.969, 15.06], [-0.452, 8.633, 13.356], [-0.698, 5.299, 13.294], [-0.936, 1.906, 13.473], [2.687, 10.354, 13.512], [-3.262, 10.505, 13.356], [-3.531, 7.114, 13.221], [-3.778, 3.754, 13.316], [-0.167, 12.159, 13.5], [-6.212, 12.5, 13.542], [-6.426, 9.066, 13.46], [-6.652, 5.523, 13.432], [-2.945, 13.98, 13.446], [-9.526, 10.835, 13.343], [-9.606, 7.456, 13.466], [-9.856, 4.05, 13.473], [0.797, 10.36, 10.332], [0.531, 6.906, 10.332], [0.266, 3.453, 10.332], [0.0, 0.0, 10.332], [-2.125, 12.219, 10.332], [-2.391, 8.766, 10.332], [-2.656, 5.313, 10.332], [-2.922, 1.859, 10.332], [-5.047, 14.078, 10.332], [-5.313, 10.625, 10.332], [-5.578, 7.172, 10.332], [-5.844, 3.719, 10.332], [-8.235, 12.485, 10.332], [-8.5, 9.031, 10.332], [-8.766, 5.578, 10.332], [-1.24, 10.448, 8.707], [-1.505, 6.995, 8.707], [-1.771, 3.542, 8.707], [1.948, 12.042, 8.707], [-4.162, 12.308, 8.707], [-4.427, 8.854, 8.707], [-4.693, 5.401, 8.707], [-4.958, 1.948, 8.707], [-7.084, 14.167, 8.707], [-7.349, 10.714, 8.707], [-7.615, 7.261, 8.707], [-7.88, 3.807, 8.707], [1.682, 8.589, 8.707], [1.417, 5.136, 8.707], [-10.802, 5.667, 8.707], [-0.354, 8.677, 7.072], [-0.62, 5.224, 7.072], [-0.885, 1.771, 7.072], [2.833, 10.271, 7.072], [-3.276, 10.537, 7.072], [-3.542, 7.084, 7.072], [-3.807, 3.63, 7.072], [-0.088, 12.13, 7.072], [-6.198, 12.396, 7.072], [-6.464, 8.943, 7.072], [-6.729, 5.49, 7.072], [-3.01, 13.99, 7.072], [-9.386, 10.802, 7.072], [-9.651, 7.349, 7.072], [-9.917, 3.896, 7.072]]}}], "notes_on_the_results": {"notes": ["the contact's top layer has distorted, by up to 0.36 Å, as in a charge density wave that fits this cell or by the sheet's pull, while the slab's bottom was held flat, so the barriers include any change that this makes in the contact"]}, "run_times": ["starting structure from the learned potential PET-MAD (150 atoms): 142 s on 16 vCPUs (AMD EPYC).", "r²SCAN+rVV10 relaxation in our DFT code (150 atoms): 3,320 s on 60 vCPUs (AMD EPYC).", "r²SCAN+rVV10 single point in our DFT code (150 atoms): 247 s on 60 vCPUs (AMD EPYC).", "r²SCAN+rVV10 single points on the whole and its two parts in our DFT code (150 atoms): 578 s on 60 vCPUs (AMD EPYC).", "single point in r²SCAN+rVV10, in our DFT code (90 atoms): 463 s on 16 vCPUs (Intel Xeon).", "HSE06 run on the free sheet of BiOI for its spin–orbit shifts, without the coupling, started from r²SCAN, in our DFT code (6 atoms): 30 s on 16 vCPUs (Intel Xeon).", "HSE06 run on the free sheet of BiOI for its spin–orbit shifts, with the coupling, started from r²SCAN, in our DFT code (6 atoms): 369 s on 16 vCPUs (Intel Xeon)."]}